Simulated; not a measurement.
{"material": "amorphous Y₀.₆Er₀.₄O₁.₅ on 4H-SiC", "family": "amorphous insulators on GaN and silicon carbide", "design": {"channel": "4H-SiC", "host": "Y", "guest": "Er", "share": 0.4, "nitrogen": 0}, "what": "one cell of amorphous Y₀.₆Er₀.₄O₁.₅", "formula": "Er16Y24O60", "method": "Quenched from the melt with the learned potential PET-MAD, which also gave the vibrations, and relaxed with its cell in r²SCAN (our DFT code). The gap with vibrations is from one snapshot, so its difference from the gap at rest is noisy. A gap is at Γ. It passes over one filled level for every 20 anions, and up to as many empty ones that are spread over fewer than ten atoms. The optical permittivity is from r²SCAN in VASP.", "check_against_measurements": {"summary": "Barriers for holes were compared with 18 photoemission values from three groups, mostly of simple oxides on GaN. A change of insulator within one group's values was 0.63 eV off, against 1.03 eV for predicting no change, but among the metal oxides alone it was hardly better than predicting no change. Barriers for electrons failed the same check (1.6 eV off, no better than no change), and oxynitrides, the interface's own dipole and the other properties are unchecked.", "properties": {"barrier for holes": {"bar": "missed, with an error in a change of 0.63 eV, where 0.5 was allowed and predicting no change gives 1.03", "least_change_taken_as_resolved": "0.65 eV"}}, "failed": {"barrier for electrons": "an error in a change of 1.63 eV, against a bar of 0.50 and 1.60 for predicting no change"}}, "known_limit": "Against 12 measured cases on GaN and SiC, ten of this method's conduction edges were within about 0.8 eV, as often high as low. MgO's was about 3 eV too low, and that of an oxide of Al and Ti 1.5 eV too high. So a change in the barrier for electrons between insulators was no better than predicting none. Where our DFT code holds a lanthanide's 4f shell in the core, it uses pslibrary's PAW files with an added f projector. That projector was set by agreement with VASP, so a repeat in VASP isn't wholly independent.", "caveats": ["The learned potential treated Er as Y. DFT has Er with its 4f shell in the core, so the edges leave out any 4f levels.", "By our own rule, a cell is partly crystallised if its cations' strongest Bragg peak is over half a perfect crystal's. Glassy ones have 0.15 to 0.4 of it, and some lie between.", "The hybrid's gaps of these glasses can miss those of real films by about 2 eV either way. Silica's is 9.9 eV against a measured 8.9 (Afanas'ev and Stesmans, 2000), and MgO's barriers on GaN are 2.3 eV for holes and 0.1 for electrons, against a measured 1.2 and 2.8 (Supardan and colleagues, 2019)."], "quench_ps": 13.8, "partly_crystallised": true, "density_g_cm3": 6.341, "optical_permittivity_zz": 3.761, "gap_ev": {"r2scan": 3.808, "hse06": 4.808, "dielectric_dependent_pbe0": 5.683, "dielectric_dependent_pbe0_with_vibrations": 5.276}, "cations": {"Er": {"anions_around": 6.125, "median_bond_angstrom": 2.241}, "Y": {"anions_around": 6.042, "median_bond_angstrom": 2.281}}, "largest_force_left_ev_angstrom": 0.032, "structure_from_learned_potential": {"lattice_angstrom": [[11.562, 0.0, 0.0], [0.0, 11.562, 0.0], [0.0, 0.0, 11.562]], "sites_fractional": [["Y", 0.6969, 0.8687, 0.1252], ["Y", 0.4105, 0.3256, 0.6074], ["O", 0.5689, 0.918, 0.6532], ["Er", 0.34, 0.6042, 0.5049], ["Er", 0.6515, 0.3964, 0.7583], ["O", 0.4381, 0.4299, 0.4494], ["Y", 0.6202, 0.1188, 0.5939], ["Er", 0.2863, 0.4315, 0.8463], ["O", 0.8053, 0.1347, 0.5613], ["O", 0.2763, 0.2302, 0.4874], ["Y", 0.1313, 0.4055, 0.6066], ["O", 0.4632, 0.3519, 0.7875], ["Y", 0.0744, 0.5593, 0.332], ["Er", 0.0195, 0.0179, 0.2778], ["O", 0.293, 0.6041, 0.9267], ["O", 0.2921, 0.7575, 0.6105], ["O", 0.9074, 0.6381, 0.2989], ["Y", 0.2954, 0.357, 0.3358], ["O", 0.7538, 0.8114, 0.7744], ["O", 0.3334, 0.8215, 0.8376], ["Er", 0.9396, 0.8381, 0.7545], ["Y", 0.3766, 0.9183, 0.6775], ["Y", 0.39, 0.1757, 0.8393], ["O", 0.8958, 0.4552, 0.0917], ["O", 0.1449, 0.406, 0.2217], ["O", 0.5927, 0.8197, 0.9582], ["O", 0.9984, 0.1907, 0.3489], ["O", 0.7762, 0.2893, 0.3348], ["Y", 0.9389, 0.062, 0.9995], ["O", 0.5123, 0.6766, 0.4673], ["Y", 0.2256, 0.8097, 0.2045], ["O", 0.8143, 0.1627, 0.1282], ["Er", 0.5321, 0.409, 0.0835], ["O", 0.2083, 0.9609, 0.3169], ["Er", 0.3476, 0.0817, 0.3929], ["Y", 0.9005, 0.2732, 0.4791], ["Y", 0.9966, 0.7249, 0.0273], ["Y", 0.1991, 0.6824, 0.7608], ["O", 0.3338, 0.898, 0.0698], ["Er", 0.6956, 0.1947, 0.9811], ["O", 0.5785, 0.2234, 0.1403], ["O", 0.0466, 0.7394, 0.6369], ["Y", 0.906, 0.5695, 0.6538], ["Y", 0.4368, 0.0747, 0.1061], ["Er", 0.6022, 0.3474, 0.3918], ["Y", 0.6456, 0.9565, 0.8388], ["O", 0.0782, 0.5115, 0.7494], ["O", 0.0583, 0.9038, 0.092], ["O", 0.6097, 0.3175, 0.583], ["O", 0.3598, 0.3589, 0.0085], ["O", 0.8014, 0.7072, 0.5479], ["O", 0.8996, 0.2346, 0.919], ["O", 0.816, 0.954, 0.2591], ["O", 0.5648, 0.9815, 0.204], ["O", 0.1187, 0.653, 0.15], ["O", 0.9718, 0.463, 0.5049], ["O", 0.4363, 0.1311, 0.6557], ["Y", 0.8818, 0.1791, 0.7368], ["Er", 0.9283, 0.291, 0.1925], ["O", 0.0297, 0.2355, 0.6213], ["O", 0.5816, 0.5979, 0.0468], ["Y", 0.7752, 0.5761, 0.1789], ["O", 0.3031, 0.5114, 0.6655], ["O", 0.2806, 0.118, 0.9883], ["O", 0.2593, 0.0349, 0.776], ["O", 0.6942, 0.1466, 0.7785], ["Y", 0.5155, 0.6293, 0.2766], ["Y", 0.6919, 0.1123, 0.2671], ["O", 0.0493, 0.1558, 0.1219], ["O", 0.7661, 0.9917, 0.9804], ["O", 0.6782, 0.731, 0.2629], ["O", 0.3678, 0.6895, 0.1659], ["O", 0.2468, 0.2839, 0.7268], ["O", 0.9727, 0.0189, 0.8049], ["O", 0.6659, 0.3754, 0.9452], ["O", 0.1335, 0.3997, 0.9701], ["O", 0.6481, 0.5858, 0.7368], ["O", 0.0849, 0.7959, 0.8742], ["Er", 0.203, 0.2554, 0.084], ["Y", 0.425, 0.74, 0.9899], ["O", 0.2029, 0.4777, 0.4484], ["O", 0.2066, 0.7009, 0.3755], ["O", 0.3232, 0.187, 0.2353], ["O", 0.8984, 0.6235, 0.8598], ["Er", 0.1859, 0.132, 0.6346], ["O", 0.8468, 0.3937, 0.7292], ["Er", 0.7107, 0.667, 0.9032], ["Er", 0.2548, 0.5279, 0.1018], ["Y", 0.9544, 0.4267, 0.9059], ["Er", 0.1511, 0.8363, 0.4916], ["O", 0.5482, 0.1533, 0.4081], ["O", 0.3949, 0.4683, 0.2174], ["O", 0.2627, 0.9858, 0.5388], ["O", 0.5249, 0.0851, 0.9367], ["Er", 0.633, 0.7297, 0.614], ["O", 0.6303, 0.478, 0.2556], ["O", 0.9904, 0.8887, 0.4149], ["Y", 0.8348, 0.789, 0.3775], ["Y", 0.211, 0.9424, 0.9325], ["O", 0.8141, 0.7262, 0.0604]]}, "structure_after_r2scan": {"lattice_angstrom": [[11.373, -0.417, -0.02], [-0.417, 11.376, 0.172], [-0.02, 0.172, 11.696]], "sites_fractional": [["Y", 0.7022, 0.8629, 0.1206], ["Y", 0.4132, 0.3418, 0.5982], ["O", 0.5668, 0.9254, 0.658], ["Er", 0.334, 0.6228, 0.5153], ["Er", 0.6612, 0.3844, 0.7528], ["O", 0.4442, 0.444, 0.4185], ["Y", 0.6134, 0.1234, 0.5916], ["Er", 0.3019, 0.4354, 0.8471], ["O", 0.8001, 0.141, 0.5587], ["O", 0.279, 0.2309, 0.4867], ["Y", 0.1255, 0.4136, 0.6217], ["O", 0.4722, 0.3639, 0.7699], ["Y", 0.0672, 0.5612, 0.3535], ["Er", 0.0262, 0.0155, 0.2691], ["O", 0.2781, 0.6016, 0.9337], ["O", 0.2844, 0.7653, 0.6153], ["O", 0.8999, 0.6318, 0.308], ["Y", 0.2795, 0.3575, 0.3369], ["O", 0.7457, 0.8111, 0.7765], ["O", 0.3403, 0.8234, 0.8438], ["Er", 0.9375, 0.834, 0.7687], ["Y", 0.3721, 0.928, 0.6829], ["Y", 0.3962, 0.1795, 0.8418], ["O", 0.9135, 0.47, 0.0873], ["O", 0.1167, 0.4144, 0.2445], ["O", 0.5972, 0.8116, 0.9618], ["O", 0.9838, 0.1817, 0.3408], ["O", 0.7814, 0.3129, 0.3246], ["Y", 0.9478, 0.0704, 0.9977], ["O", 0.5134, 0.6873, 0.4799], ["Y", 0.2401, 0.8031, 0.2221], ["O", 0.8238, 0.1708, 0.1236], ["Er", 0.5252, 0.4025, 0.0676], ["O", 0.2141, 0.9588, 0.3212], ["Er", 0.3467, 0.0855, 0.4005], ["Y", 0.9034, 0.2768, 0.4697], ["Y", 0.9905, 0.7243, 0.0364], ["Y", 0.1945, 0.6858, 0.7713], ["O", 0.3403, 0.8864, 0.0787], ["Er", 0.7028, 0.1983, 0.9822], ["O", 0.5866, 0.2217, 0.137], ["O", 0.0372, 0.7469, 0.646], ["Y", 0.8914, 0.5775, 0.6567], ["Y", 0.4462, 0.069, 0.1112], ["Er", 0.5993, 0.3352, 0.3746], ["Y", 0.6432, 0.9565, 0.8424], ["O", 0.0795, 0.5151, 0.7643], ["O", 0.049, 0.9106, 0.0883], ["O", 0.6087, 0.3259, 0.5648], ["O", 0.3818, 0.3199, 0.9693], ["O", 0.7968, 0.719, 0.548], ["O", 0.9039, 0.2386, 0.9137], ["O", 0.826, 0.952, 0.2509], ["O", 0.58, 0.9753, 0.199], ["O", 0.114, 0.6639, 0.163], ["O", 0.9714, 0.4745, 0.5125], ["O", 0.4295, 0.1401, 0.6516], ["Y", 0.8825, 0.1824, 0.7336], ["Er", 0.9542, 0.2983, 0.187], ["O", 0.0321, 0.2353, 0.613], ["O", 0.5442, 0.5786, 0.994], ["Y", 0.7796, 0.5585, 0.1854], ["O", 0.3081, 0.524, 0.6725], ["O", 0.287, 0.1071, 0.999], ["O", 0.2551, 0.0364, 0.7825], ["O", 0.6885, 0.1644, 0.7748], ["Y", 0.5124, 0.6153, 0.3004], ["Y", 0.7083, 0.1103, 0.263], ["O", 0.0634, 0.1641, 0.1237], ["O", 0.7681, 0.9983, 0.9784], ["O", 0.6755, 0.7159, 0.2577], ["O", 0.3702, 0.669, 0.1848], ["O", 0.2465, 0.2919, 0.7282], ["O", 0.9682, 0.0208, 0.8043], ["O", 0.678, 0.3805, 0.9399], ["O", 0.1458, 0.3925, 0.9829], ["O", 0.677, 0.5765, 0.7231], ["O", 0.0838, 0.794, 0.8825], ["Er", 0.2353, 0.2528, 0.0859], ["Y", 0.4231, 0.7287, 0.997], ["O", 0.2082, 0.4768, 0.4608], ["O", 0.2052, 0.7057, 0.3937], ["O", 0.328, 0.1846, 0.2441], ["O", 0.8938, 0.632, 0.8548], ["Er", 0.187, 0.1361, 0.6402], ["O", 0.8561, 0.3901, 0.7275], ["Er", 0.7025, 0.6566, 0.8995], ["Er", 0.2189, 0.5268, 0.1025], ["Y", 0.9564, 0.4313, 0.9042], ["Er", 0.142, 0.84, 0.4988], ["O", 0.5494, 0.144, 0.4022], ["O", 0.3502, 0.4179, 0.1681], ["O", 0.2506, 0.9918, 0.5465], ["O", 0.529, 0.082, 0.9383], ["Er", 0.6365, 0.7353, 0.6237], ["O", 0.6078, 0.4706, 0.2337], ["O", 0.9917, 0.8843, 0.4061], ["Y", 0.8285, 0.7856, 0.3743], ["Y", 0.2167, 0.936, 0.9423], ["O", 0.8028, 0.7092, 0.0585]]}, "run_times": ["r²SCAN and HSE06 on the channel's crystal in our DFT code (8 atoms): 8 s on 16 vCPUs (Intel Xeon).", "melt, quench and vibrations of the glass with PET-MAD, 6 runs (100 atoms): 2,174 to 2,250 s each on 4 vCPUs (AMD EPYC).", "r²SCAN relaxation of the glass in our DFT code, 6 runs (100 atoms): 109 to 441 s each on 16 vCPUs (AMD EPYC, Intel Xeon).", "levels of the glass in our DFT code, once with HSE06 and twice with dielectric-dependent PBE0, 6 runs (100 atoms): 219 to 550 s each on 16 vCPUs (AMD EPYC, Intel Xeon).", "melt and quench of the insulator on the channel with PET-MAD, 10 runs (275 atoms): 1,097 to 1,901 s each on 16 vCPUs (AMD EPYC).", "r²SCAN relaxation of the stack in our DFT code, 10 runs (371 atoms): 207 to 503 s each on 16 vCPUs (AMD EPYC, Intel Xeon)."]}